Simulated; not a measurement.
{"formula": "Y4Si2O7S3", "space_group": "I4_1/amd", "property": "point defect", "of": {"defect": "interstitial H"}, "method": {"name": "HSE06 supercell at one k-point, with the atoms held where r²SCAN left them after a search in PBEsol, and corrected for its size", "program": "VASP 6.6.1, with our DFT code for the band gap and the permittivities, and pydefect 0.10.1 for the correction", "known_error": "Hydrogen's levels were 0.09 eV from measured ones on average in eight semiconductors, though in wide gaps it came out deep where a shallow state is also seen."}, "notes": ["Charges from +1 to −1 were calculated, in a supercell of 64 atoms whose images lie 10.7 Å apart. There, at one mean-value k-point, away from Γ, VASP relaxed twelve defect structures with PBEsol, and then, with r²SCAN, the best at each charge that the defect held. A relaxation stops, often at its first step in the second functional, once it is predicted to gain under 4 meV more in the first or 8 meV in the second, and that gain is counted. One that runs out of steps may have up to 50 meV left. The size correction (after Kumagai and Oba) uses a static permittivity of 16.4 to 19.5 by axis.", "Only its likeliest places were calculated, so a lower one may have been missed. Only the nearest neighbours are listed, so longer bonds may be left out.", "The remaining notes are on the crystal's structure and ground state.", "The gap in r²SCAN is typically 20 to 30% too narrow, by our tests."], "caution": "Some of these results are doubtful; see the notes after them.", "values": {"host_band_gap_eV": 3.53, "stable_charges": [1, -1], "transition_levels": [{"charges": "+1/-1", "above_valence_band_eV": 2.35, "below_conduction_band_eV": 1.18}]}, "structure": {"origin_choice": 2, "cell": {"a": 11.674, "c": 13.638}, "sites": [["Y", "16g", 0.1718, 0.4218, 0.875], ["Y", "16h", 0, 0.0136, 0.3409], ["Si", "16h", 0, 0.1249, 0.0961], ["O", "8e", 0, 0.25, 0.1482], ["O", "16h", 0, 0.0178, 0.1738], ["O", "32i", 0.1224, 0.1089, 0.0415], ["S", "4a", 0, 0.75, 0.125], ["S", "4b", 0, 0.25, 0.375], ["S", "16f", 0.3535, 0, 0]], "relaxed_in": "r²SCAN", "starting_structure": "a measured one from the Crystallography Open Database"}, "ground_state": {"method": "r²SCAN", "program": "our DFT code", "energy_above_hull_meV_per_atom": 0, "magnetic_order": "none"}, "notes_on_the_results": {"notes": ["VASP then ran HSE06 on three of the defect's structures and on the perfect cell, with the atoms held. Those are the states that were stable in r²SCAN or might become so, and the hybrid hasn't tested any other charge. The valence-band top is the perfect cell's highest level, moved by r²SCAN's step from its k-point to the true top, and the gap of 3.5 eV is HSE06's by our DFT code.", "As the Fermi level rises through the gap, the defect's charge goes from +1 to −1. (+1/−1) lies 2.35 eV above the valence-band top and 1.18 eV below the conduction-band bottom. It takes more than one electron at once (negative U), and there the charge 0 lies 1.12 eV higher by a hydrogen-like estimate.", "Counting from the valence-band top, the study from r²SCAN's energies, in the same gap, has (+1/−1) at 2.23 eV.", "At a charge of +1, it has 1 S at 1.36 Å. At a charge of −1, it has 2 Si at 1.57 to 2.14 Å and 1 Y at 2.41 Å.", "HSE06 often makes so wide a gap too narrow, by a few tenths of an eV or, in the widest, by over 2 eV, so levels may lie further from one edge or both than is given, and one just inside the true gap may be missed."]}, "run_times": {"this_property": ["Our DFT code, r²SCAN single point (64 atoms, 16 k-points): 24 s on 4 vCPUs (Intel Xeon 6975P-C).", "Our DFT code, HSE06 single point with band energies (64 atoms, 16 k-points, bands at 1 k-point): 4.5 min on 32 vCPUs (AMD EPYC).", "Our DFT code, r²SCAN single point with band energies (64 atoms, 3×3×3 k-mesh, bands at 4 k-points): 14 s on 16 vCPUs (AMD EPYC).", "Our DFT code, r²SCAN DFPT Γ-point phonons, permittivity and Born charges with their ground state (64 atoms, 16 k-points, further k-points of its own for the field's response): 3.7 min on 16 vCPUs (AMD EPYC).", "pydefect, finite-size charge corrections, 16 runs: 2 to 3 s each on 4 vCPUs (AMD EPYC), summing to 36 s.", "Its runs, timed or not, include those on the perfect crystal, and the semilocal search for the defect's structures."]}}